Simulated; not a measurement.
{"formula": "CaLaPt", "space_group": "P4/mmm", "property": "orbital make-up of the electronic states", "method": {"name": "r²SCAN, with Löwdin's projections of the states", "program": "our DFT code", "known_error": "In our tests on 61 crystals, our DFT code and VASP agreed within 0.05 eV on a centre and 1 point on a share nine times in ten, but another choice of orbitals often changes a share by 10 to 60% of itself, and typically moves a centre by 0.1 eV, or by 0.3 for an early metal's d and 0.7 for a metal's p."}, "notes": ["Our DFT code projects the states on free atoms' orbitals, made orthogonal by Löwdin's method, and our own script averages over energy, so counts and shares are approximate.", "A shell's centre is the mean energy of the middle 80% of its filled states, over all its element's atoms, and its marks are the means around their 10% and 90% points. Its count includes its share of the bonds, so a formally empty shell has one too.", "Energies are from the Fermi level, and states are counted down to −12 eV, or −17 for La 5d. A shell may have gaps between its marks, so its centre is a mean and needn't be a level. Weight in a distant band can pull a mark far out, and the centre too.", "Densities of states are of both spins, and are converged to about 5%, except beside narrow peaks and in dips. Those at the Fermi level are averaged over about 0.1 eV, so beside a steep edge they take in its tail.", "The rest of the states lies in shells that aren't named, such as most elements' outer s, or in no orbital, as between the atoms. Most metals' empty p shells aren't projected on, so their neighbours' counts and shares take in part of that weight.", "The empty d shell of Ca is projected on for the shares, and not for the counts.", "The d shells of Ca and La are wide enough to take in part of the neighbours' states, so their weight in the filled states and at the Fermi level can be too high.", "The f shell of La is empty in the free atom, so its count is mixed in from other states, and its weight in the filled states and at the Fermi level depends much on the projection.", "These states are calculated without spin–orbit coupling, which would split Pt 5d."], "structure": {"cell": {"a": 4.133, "c": 5.846}, "sites": [["Ca", "1a", 0, 0, 0], ["La", "1d", 0.5, 0.5, 0.5], ["Pt", "1b", 0, 0, 0.5]], "relaxed_in": "r²SCAN", "starting_structure": "a calculated one from the Alexandria database"}, "values": {"filled_shells": {"La 5d": {"electrons_per_atom": 2.3, "centre_eV": -2.36, "lower_mark_eV": -4.4, "upper_mark_eV": -0.3}, "La 4f": {"electrons_per_atom": 0.2, "centre_eV": -2.56, "lower_mark_eV": -3.8, "upper_mark_eV": -0.2}, "Pt 5d": {"electrons_per_atom": 9.1, "centre_eV": -3.63, "lower_mark_eV": -4.2, "upper_mark_eV": -3.1}}, "states_at_the_fermi_level_per_eV_per_atom": 0.69, "mean_states_per_eV_per_atom_in_ranges_from_the_fermi_level": {"−1.5 to 0 eV": 0.54, "−0.3 to 0 eV": 0.58, "0 to 0.3 eV": 0.74, "0 to 1.5 eV": 1.06}, "shares_at_the_fermi_level_percent": {"La 5d": 48, "Ca 3d": 17, "La 4f": 5, "Pt 5d": 3, "the rest": 26}, "states_at_the_fermi_level_per_eV_per_atom_of_its_element": {"Ca 3d": 0.36, "La 5d": 1.0, "La 4f": 0.11, "Pt 5d": 0.068}}, "ground_state": {"method": "r²SCAN", "program": "our DFT code", "energy_above_hull_meV_per_atom": 8, "magnetic_order": "none"}, "notes_on_the_results": {"notes": ["Within 1.5 eV of the Fermi level the density of states, per eV and atom and averaged over about 0.1 eV, is highest (1.62) at +1.05 eV. Within 1.5 eV of the Fermi level it is lowest (0.39) at −0.85 eV."]}, "run_times": {"this_property": ["Our DFT code, r²SCAN single point with density of states, 2 runs (3 atoms, 486 k-points, 2,816-point k-mesh for the density of states): 18 to 19 s each on 4 vCPUs (AMD EPYC).", "Of these, the runs added for the analysis of the shells (methods run: r²SCAN) used 76 vCPU-seconds.", "Of these, the runs added for the analysis of the Fermi level (methods run: r²SCAN) used 72 vCPU-seconds.", "A calculation may also rest on runs that weren't added for it."]}}